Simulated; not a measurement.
{"material": "Ca(001) on LaOBr(001) (matlockite structure)", "family": "metal films on oxides and halides", "design": {"metal": "Ca(001)", "substrate": "LaOBr(001)"}, "interface": "Ca(001) on LaOBr(001) (matlockite structure)", "metal_structure": "fcc", "model": "A clean film on a clean face, at 0 K. It is strained to a common cell with at least six of its atoms to a layer, and never to a smaller one or a multiple of that, even where the two lattices match, so it usually meets the face at many different sites. The work of adhesion is the work to part them, or twice the metal's surface energy if that is less. The contact angle follows from it by the Young–Dupré equation.", "method": "r²SCAN+rVV10 with PAW at 450 eV, in the DFT code. The learned potential PET-MAD searched for the face's reconstruction and the film's placing, and DFT relaxed the lowest that it found, with the ceramic's lower half held and the film's outer layers rigid. There is no dipole correction. Each material's crystal and surface energy, and an insulator's band edges, were calculated once beforehand, and aren't among this design's timed runs.", "check_against_measurements": {"summary": "The work of adhesion was compared with published wetting, mostly read at second hand (Harding 1970, Ogino 1973, Li 1992, Gladkikh 2015, and others). Nearly all is of liquid drops, whose works were divided by 0.78, the median ratio of the liquids' measured tensions to the calculated surface energies. On 46 pairs, changes were 0.73 J/m² off, against 0.84 for predicting none, but changes of substrate alone were no better than predicting none, and Fe, Co and Ni on silica came out about 1 J/m² too low. So the least change is supported only for a change of metal. A single contact angle, fitted to all pairs, does better, at 0.60. Pairs that reacted in the laboratory were left out, though some are allowed here, such as Ti on MgO. The angle was not scored, and the height and the barrier are unchecked. Three pairs that were found later, on Y₂O₃ and BaTiO₃, were missed by 0.4 to 0.6 J/m², and leave those figures nearly as they are. Only 16 of the listed crystals were compared, so the rest are unchecked, as are films of Sb, Bi and compounds.", "properties": {"work of adhesion": {"bar": "missed, with an error in a change of 0.73 J/m² where at most 0.45 was allowed, and 73% of signs right where 80% were needed", "least_change_taken_as_resolved": "0.8 J/m²"}}, "failed": {"a work of adhesion's change between two substrates": "an error in a change of 0.68 J/m², against a bar of 0.45 and 0.60 for predicting no change"}}, "warnings": ["A barrier below about 1 eV may be no barrier at all, since r²SCAN's Fermi level stops near its own conduction edge, which lies up to 0.8 eV below HSE06's."], "work_of_adhesion_J_per_m2": 0.29, "work_to_part_J_per_m2": 0.29, "work_to_part_before_sides_relax_J_per_m2": 0.3, "work_to_part_by_PET_MAD_J_per_m2": 0.45, "given_back_as_sides_relax_J_per_m2": {"film": 0.01, "ceramic": 0.0}, "contact_angle_degrees": 118, "metal_surface_energy_J_per_m2": 0.55, "ceramic_surface_energy_mean_of_both_faces_J_per_m2": 0.23, "first_layer_above_highest_ceramic_atom_angstrom": 2.9, "first_layer_to_nearest_ceramic_atom": {"Ca–Br": {"least_angstrom": 3.0, "mean_angstrom": 3.33, "film_atoms": 9, "film_atoms_near_the_least": 7, "near_means_within_angstrom": 0.35}, "Ca–La": {"least_angstrom": 4.72, "mean_angstrom": 4.84, "film_atoms": 9, "film_atoms_near_the_least": 8, "near_means_within_angstrom": 0.35}, "Ca–O": {"least_angstrom": 5.62, "mean_angstrom": 5.82, "film_atoms": 9, "film_atoms_near_the_least": 7, "near_means_within_angstrom": 0.35}}, "in_the_top_angstrom_of_a_cell_of_the_bare_face": "1 Br", "area_angstrom2": 137.3, "film_principal_strains": [-0.0043, -0.0043], "angle_as_laid_between_film_shortest_in_plane_bond_and_face_shortest_repeat_degrees": 45.0, "k_mesh": [2, 2, 1], "electron_barrier_with_HSE06_edges_eV": 0.42, "ceramic_HSE06_gap_on_its_mesh_eV": 5.18, "barrier_range_over_the_middle_atoms_eV": 0.07, "barrier_definition": "The bulk's HSE06 conduction edge, lined up on the electrostatic potential at the slab's middle atoms, less the slab's r²SCAN+rVV10 Fermi level. The range is the span of those atoms' line-ups. That span is between single sites of a thin, relaxed slab, and isn't the mean's error. In 173 test designs the innermost atoms alone moved the mean by at most about 0.25 eV.", "bulk_HSE06_and_r2SCAN_edges_seconds_on_16_CPUs": 27, "crystals": ["LaOBr is indexed in P4/nmm, with a = 4.143 Å, c = 7.410 Å, as DFT relaxed it. It started from the Crystallography Open Database's entry 1530049, which PET-MAD relaxed first."], "structure_relaxed_by_PET_MAD": {"cell_angstrom": [[8.287, 8.287, 0.0], [-8.287, 8.287, 0.0], [0.0, 0.0, 35.283]], "elements": ["Br", "Br", "Br", "Br", "Br", "Br", "Br", "Br", "La", "La", "La", "La", "La", "La", "La", "La", "O", "O", "O", "O", "O", "O", "O", "O", "O", "O", "O", "O", "O", "O", "O", "O", "La", "La", "La", "La", "La", "La", "La", "La", "Br", "Br", "Br", "Br", "Br", "Br", "Br", "Br", "Br", "Br", "Br", "Br", "Br", "Br", "Br", "Br", "La", "La", "La", "La", "La", "La", "La", "La", "O", "O", "O", "O", "O", "O", "O", "O", "O", "O", "O", "O", "O", "O", "O", "O", "La", "La", "La", "La", "La", "La", "La", "La", "Br", "Br", "Br", "Br", "Br", "Br", "Br", "Br", "Ca", "Ca", "Ca", "Ca", "Ca", "Ca", "Ca", "Ca", "Ca", "Ca", "Ca", "Ca", "Ca", "Ca", "Ca", "Ca", "Ca", "Ca", "Ca", "Ca", "Ca", "Ca", "Ca", "Ca", "Ca", "Ca", "Ca", "Ca", "Ca", "Ca", "Ca", "Ca", "Ca", "Ca", "Ca", "Ca"], "positions_angstrom": [[-2.073, 4.141, 5.5], [-2.073, 8.285, 5.5], [-6.217, 8.285, 5.5], [2.07, 4.141, 5.5], [2.07, 8.285, 5.5], [2.07, 12.428, 5.5], [-2.073, 12.428, 5.5], [6.214, 8.285, 5.5], [-4.145, 6.213, 7.087], [-4.145, 10.357, 7.087], [-0.002, 2.07, 7.087], [-0.002, 6.213, 7.087], [-0.002, 10.357, 7.087], [-0.002, 14.5, 7.087], [4.141, 6.213, 7.087], [4.141, 10.357, 7.087], [4.141, 12.429, 8.278], [-4.146, 8.285, 8.278], [8.285, 8.285, 8.278], [-0.002, 4.142, 8.278], [-0.002, 8.285, 8.278], [-0.002, 12.429, 8.278], [4.141, 4.142, 8.278], [4.141, 8.285, 8.278], [-2.074, 6.214, 8.278], [-2.074, 10.357, 8.278], [2.07, 2.07, 8.278], [2.07, 6.214, 8.278], [2.07, 10.357, 8.278], [2.07, 14.5, 8.278], [6.213, 6.214, 8.278], [6.213, 10.357, 8.278], [-2.074, 4.142, 9.472], [-2.074, 8.285, 9.472], [-6.217, 8.285, 9.472], [2.07, 4.142, 9.472], [2.07, 8.285, 9.472], [2.07, 12.429, 9.472], [-2.074, 12.429, 9.472], [6.213, 8.285, 9.472], [-4.143, 6.215, 10.97], [-4.143, 10.359, 10.97], [-0.0, 2.072, 10.97], [0.0, 6.215, 10.97], [-0.0, 10.359, 10.97], [-0.0, 14.502, 10.97], [4.143, 6.215, 10.97], [4.143, 10.359, 10.97], [-2.072, 4.135, 13.081], [-2.077, 8.282, 13.071], [-6.218, 8.283, 13.085], [2.073, 4.135, 13.079], [2.08, 8.283, 13.072], [2.075, 12.433, 13.08], [-2.07, 12.433, 13.079], [6.22, 8.284, 13.084], [-4.14, 6.213, 14.46], [-4.139, 10.353, 14.456], [0.002, 2.068, 14.466], [0.001, 6.213, 14.446], [0.001, 10.354, 14.444], [0.002, 14.497, 14.467], [4.146, 6.212, 14.458], [4.144, 10.355, 14.459], [4.148, 12.429, 15.758], [-4.14, 8.282, 15.756], [8.292, 8.281, 15.765], [0.005, 4.146, 15.752], [0.006, 8.282, 15.724], [0.005, 12.419, 15.751], [4.148, 4.139, 15.752], [4.15, 8.283, 15.756], [-2.067, 6.208, 15.745], [-2.064, 10.355, 15.738], [2.082, 2.066, 15.758], [2.074, 6.208, 15.742], [2.072, 10.355, 15.74], [2.081, 14.497, 15.763], [6.216, 6.211, 15.761], [6.215, 10.353, 15.759], [-2.067, 4.149, 16.858], [-2.054, 8.285, 16.858], [-6.204, 8.284, 16.863], [2.076, 4.148, 16.858], [2.061, 8.283, 16.854], [2.073, 12.416, 16.862], [-2.068, 12.415, 16.857], [6.213, 8.282, 16.862], [-4.066, 6.241, 18.737], [-4.04, 10.342, 18.692], [0.017, 2.096, 18.594], [-0.012, 6.295, 18.716], [-0.009, 10.216, 18.735], [0.013, 14.424, 18.63], [4.082, 6.199, 18.691], [4.072, 10.361, 18.664], [0.115, 24.711, 21.295], [2.975, 22.006, 21.44], [-2.699, 27.396, 21.416], [-2.674, 21.998, 21.421], [0.142, 19.14, 21.505], [-5.352, 24.655, 21.522], [2.976, 27.406, 21.446], [5.656, 24.681, 21.586], [0.126, 30.238, 21.506], [0.13, 27.428, 24.143], [2.868, 24.695, 24.174], [5.661, 21.893, 24.192], [-2.606, 24.689, 24.162], [0.138, 21.951, 24.137], [2.895, 19.179, 24.18], [-5.39, 21.897, 24.185], [-2.616, 19.192, 24.19], [0.148, 16.396, 24.216], [0.138, 24.684, 27.009], [2.9, 21.921, 27.009], [-2.625, 27.446, 27.009], [-2.625, 21.921, 27.009], [0.138, 19.159, 27.009], [-5.387, 24.684, 27.009], [2.9, 27.446, 27.009], [5.662, 24.684, 27.009], [0.138, 30.208, 27.009], [0.138, 27.446, 29.783], [2.9, 24.684, 29.783], [5.662, 21.922, 29.783], [-2.625, 24.684, 29.783], [0.138, 21.922, 29.783], [2.9, 19.159, 29.783], [-5.387, 21.922, 29.783], [-2.625, 19.159, 29.783], [0.138, 16.397, 29.783]]}, "structure_relaxed_by_DFT": {"cell_angstrom": [[8.287, 8.287, 0.0], [-8.287, 8.287, 0.0], [0.0, 0.0, 35.283]], "elements": ["Br", "Br", "Br", "Br", "Br", "Br", "Br", "Br", "La", "La", "La", "La", "La", "La", "La", "La", "O", "O", "O", "O", "O", "O", "O", "O", "O", "O", "O", "O", "O", "O", "O", "O", "La", "La", "La", "La", "La", "La", "La", "La", "Br", "Br", "Br", "Br", "Br", "Br", "Br", "Br", "Br", "Br", "Br", "Br", "Br", "Br", "Br", "Br", "La", "La", "La", "La", "La", "La", "La", "La", "O", "O", "O", "O", "O", "O", "O", "O", "O", "O", "O", "O", "O", "O", "O", "O", "La", "La", "La", "La", "La", "La", "La", "La", "Br", "Br", "Br", "Br", "Br", "Br", "Br", "Br", "Ca", "Ca", "Ca", "Ca", "Ca", "Ca", "Ca", "Ca", "Ca", "Ca", "Ca", "Ca", "Ca", "Ca", "Ca", "Ca", "Ca", "Ca", "Ca", "Ca", "Ca", "Ca", "Ca", "Ca", "Ca", "Ca", "Ca", "Ca", "Ca", "Ca", "Ca", "Ca", "Ca", "Ca", "Ca", "Ca"], "positions_angstrom": [[-2.073, 4.141, 5.5], [-2.073, 8.285, 5.5], [-6.217, 8.285, 5.5], [2.07, 4.141, 5.5], [2.07, 8.285, 5.5], [2.07, 12.428, 5.5], [-2.073, 12.428, 5.5], [6.214, 8.285, 5.5], [-4.145, 6.213, 7.087], [-4.145, 10.357, 7.087], [-0.002, 2.07, 7.087], [-0.002, 6.213, 7.087], [-0.002, 10.357, 7.087], [-0.002, 14.5, 7.087], [4.141, 6.213, 7.087], [4.141, 10.357, 7.087], [4.141, 12.429, 8.278], [-4.146, 8.285, 8.278], [8.285, 8.285, 8.278], [-0.002, 4.142, 8.278], [-0.002, 8.285, 8.278], [-0.002, 12.429, 8.278], [4.141, 4.142, 8.278], [4.141, 8.285, 8.278], [-2.074, 6.214, 8.278], [-2.074, 10.357, 8.278], [2.07, 2.07, 8.278], [2.07, 6.214, 8.278], [2.07, 10.357, 8.278], [2.07, 14.5, 8.278], [6.213, 6.214, 8.278], [6.213, 10.357, 8.278], [-2.074, 4.142, 9.472], [-2.074, 8.285, 9.472], [-6.217, 8.285, 9.472], [2.07, 4.142, 9.472], [2.07, 8.285, 9.472], [2.07, 12.429, 9.472], [-2.074, 12.429, 9.472], [6.213, 8.285, 9.472], [-4.143, 6.215, 10.97], [-4.143, 10.359, 10.97], [0.0, 2.072, 10.97], [0.0, 6.215, 10.97], [0.0, 10.359, 10.97], [0.0, 14.502, 10.97], [4.143, 6.215, 10.97], [4.143, 10.359, 10.97], [-2.069, 4.137, 13.033], [-2.074, 8.283, 13.024], [-6.216, 8.284, 13.037], [2.073, 4.137, 13.032], [2.079, 8.284, 13.024], [2.076, 12.433, 13.031], [-2.07, 12.433, 13.03], [6.221, 8.285, 13.037], [-4.137, 6.212, 14.525], [-4.137, 10.353, 14.522], [0.005, 2.07, 14.529], [0.003, 6.214, 14.517], [0.002, 10.353, 14.516], [0.004, 14.494, 14.526], [4.144, 6.211, 14.521], [4.144, 10.355, 14.522], [4.148, 12.427, 15.727], [-4.143, 8.282, 15.726], [8.29, 8.281, 15.732], [0.004, 4.144, 15.729], [0.004, 8.283, 15.701], [0.004, 12.424, 15.722], [4.145, 4.139, 15.723], [4.15, 8.283, 15.724], [-2.067, 6.208, 15.719], [-2.068, 10.357, 15.711], [2.078, 2.067, 15.732], [2.073, 6.209, 15.717], [2.074, 10.358, 15.714], [2.078, 14.499, 15.732], [6.216, 6.213, 15.729], [6.216, 10.353, 15.731], [-2.068, 4.147, 16.909], [-2.059, 8.285, 16.918], [-6.205, 8.282, 16.905], [2.078, 4.147, 16.91], [2.065, 8.284, 16.912], [2.074, 12.419, 16.91], [-2.07, 12.418, 16.91], [6.212, 8.28, 16.901], [-4.108, 6.244, 18.524], [-4.073, 10.362, 18.497], [0.007, 2.084, 18.45], [-0.008, 6.28, 18.504], [0.002, 10.283, 18.505], [0.0, 14.459, 18.466], [4.104, 6.208, 18.491], [4.096, 10.363, 18.485], [0.111, 24.663, 21.312], [3.01, 22.036, 21.388], [-2.724, 27.372, 21.367], [-2.738, 22.022, 21.398], [0.132, 19.196, 21.398], [-5.408, 24.673, 21.563], [2.98, 27.367, 21.38], [5.699, 24.689, 21.626], [0.119, 30.208, 21.391], [0.129, 27.422, 24.129], [2.877, 24.695, 24.143], [5.68, 21.883, 24.159], [-2.624, 24.694, 24.134], [0.135, 21.959, 24.13], [2.882, 19.207, 24.156], [-5.418, 21.886, 24.157], [-2.614, 19.213, 24.164], [0.145, 16.409, 24.195], [0.133, 24.692, 26.938], [2.895, 21.93, 26.938], [-2.63, 27.454, 26.938], [-2.63, 21.93, 26.938], [0.133, 19.168, 26.938], [-5.392, 24.692, 26.938], [2.895, 27.454, 26.938], [5.657, 24.692, 26.938], [0.133, 30.217, 26.938], [0.133, 27.454, 29.712], [2.895, 24.692, 29.712], [5.657, 21.93, 29.712], [-2.63, 24.692, 29.712], [0.133, 21.93, 29.712], [2.895, 19.168, 29.712], [-5.392, 21.93, 29.712], [-2.63, 19.168, 29.712], [0.133, 16.405, 29.712]]}, "run_times": ["search of a film's placings with PET-MAD (132 atoms): 81 s on 16 vCPUs (AMD EPYC).", "r²SCAN+rVV10 relaxation of a slab, 5 runs (36 to 132 atoms): 34 to 710 s each on 16 vCPUs (AMD EPYC, Intel Xeon).", "r²SCAN+rVV10 levels of a slab (132 atoms): 121 s on 16 vCPUs (Intel Xeon)."]}